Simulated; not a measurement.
{"formula": "LaCe2Rh2Pd2Si4", "space_group": "Immm", "property": "relaxed structure and formation energy", "method": {"name": "r²SCAN", "program": "dft", "known_error": "On alloys and other crystals with few anions or none in our tests, it missed measured formation enthalpies by 0.05 eV per atom and volumes by 1.5% on average. Its competing phases and elements may have used any of our builds. Put on one zero, their energies agreed within 0.13 meV per atom in nine of ten, but about one magnetic run in fifty ended in another state."}, "notes": ["A learned potential took the relaxation's first steps, and DFT finished it. No distortion of lower symmetry was looked for, except any that an order of spins or orbitals brings, so the crystal may be unstable against one.", "The hull is built from a list of measured and predicted phases of these elements, in the same method. Most of those were relaxed by a learned potential and then loosely by DFT, which in a few left the potential's cell as it was.", "In our tests the cohesive energies of 22 transition metals missed by 0.4 eV per atom on average, and a compound carries its elements' errors in proportion.", "The states at the Fermi level are averaged over about 0.1 eV.", "A label such as Si1 counts that element's sites, in the structure's order.", "Our list of phases has no other structure of this formula, so none was compared.", "r²SCAN leaves the 4f electron of trivalent Ce at the Fermi level, which can make an insulator a metal. A partly filled 4f shell has several states in r²SCAN, and a calculation can end in one that is up to 0.1 eV per atom above the lowest.", "r²SCAN can give a metal moments that are too large, or that the real one lacks, and can choose the wrong order.", "The moment on Ce is the spin alone, without the orbital moment, which opposes the spin and is usually larger."], "caution": "Some of these results are doubtful; see the notes after them.", "structure": {"cell": {"a": 4.119, "b": 4.223, "c": 24.693}, "sites": [["La", "2a", 0, 0, 0], ["Ce", "4j", 0.5, 0, 0.3531], ["Rh", "4i", 0, 0, 0.2496], ["Pd", "4j", 0.5, 0, 0.101], ["Si", "4i", 0, 0, 0.4509], ["Si", "4j", 0.5, 0, 0.2002]], "relaxed_in": "r²SCAN", "before_relaxation": {"source": "a calculated one from the Open Quantum Materials Database", "space_group": "Immm", "cell": {"a": 4.153, "b": 4.245, "c": 24.92}, "sites": [["La", "2a", 0, 0, 0], ["Ce", "4j", 0.5, 0, 0.3531], ["Rh", "4i", 0, 0, 0.2497], ["Pd", "4j", 0.5, 0, 0.0994], ["Si", "4i", 0, 0, 0.4518], ["Si", "4j", 0.5, 0, 0.1998]]}}, "values": {"formation_energy_eV_per_atom": -1.056, "energy_above_hull_meV_per_atom": 2, "cohesive_energy_eV_per_atom": 5.57, "band_gap_eV": 0.0, "states_at_fermi_level_per_eV_per_atom": 0.66, "unenhanced_sommerfeld_coefficient_mJ_per_K2_per_mol_of_atoms": 1.56, "density_g_per_cm3": 7.35, "volume_Å3_per_atom": 19.52, "magnetic_order": "antiferromagnetic", "kind_of_order_is_decided_in_this_method": false, "net_moment_μB_per_formula_unit": 0.0, "dimensions_of_bonding": 3, "is_polar": false, "nearest_neighbours_Å": {"Rh–Si": 2.39, "Si–Si": 2.43, "Pd–Si": 2.45, "Ce–Pd": 3.16, "La–Si": 3.19}, "neighbours": {"La": "8 Si at 3.19 Å and 4 Pd at 3.23 Å", "Ce": "4 Pd at 3.16 Å, 6 Si (2 at 3.17 and 4 at 3.23 Å) and 4 Rh (2 at 3.28 and 2 at 3.30 Å) [1 more Si at 3.78 Å]", "Rh": "4 Si (2 at 2.39 and 2 at 2.45 Å), 4 Rh at 2.95 Å and 4 Ce (2 at 3.28 and 2 at 3.30 Å)", "Pd": "3 Si (1 at 2.45 and 2 at 2.47 Å), 4 Ce at 3.16 Å and 2 La at 3.23 Å", "Si1": "1 Si at 2.43 Å, 2 Pd at 2.47 Å, 2 Ce at 3.17 Å and 4 La at 3.19 Å", "Si2": "4 Rh (2 at 2.39 and 2 at 2.45 Å), 1 Pd at 2.45 Å and 4 Ce at 3.23 Å [1 more Ce at 3.78 Å]"}, "lowest_mixture_of_other_formulas": [{"formula": "Ce3Rh2Pd2Si4", "space_group": "Immm", "share_of_atoms": 0.667, "formation_energy_eV_per_atom": -1.052, "structure_is_from": "OQMD"}, {"formula": "La2Rh2PdSi3", "space_group": "Amm2", "share_of_atoms": 0.242, "formation_energy_eV_per_atom": -1.098, "structure_is_by_analogy": true}, {"formula": "LaPdSi", "space_group": "P2_1/c", "share_of_atoms": 0.091, "formation_energy_eV_per_atom": -0.994, "structure_is_from": "the Materials Project"}], "energy_above_that_mixture_meV_per_atom": 2}, "notes_on_the_results": {"notes": ["The formation energy is relative to double hcp La, fcc Ce, fcc Rh, fcc Pd (ferromagnetic in r²SCAN, unlike the real metal; the moments lower that metal by about 10 meV per Pd atom) and diamond Si.", "The magnetic order is undecided, since the lowest states are too close to rank with confidence."]}, "run_times": {"relaxation_and_ground_state": ["The learned potential PET-MAD, first guess at the structure, which DFT may not use (11 atoms): 8 s on 4 vCPUs (Intel Xeon).", "r²SCAN single point, 4 runs (11 atoms): from 18 s (49 k-points, spin-polarised) to 58 s (200 k-points, spin-polarised, light settings) on 4 vCPUs (Intel Xeon), summing to 2.3 min.", "r²SCAN single point, 11 runs (spin-polarised): from 20 s (11 atoms, 392 k-points) to 92 s (22 atoms, 100 k-points, light settings) on 16 vCPUs (Intel Xeon), summing to 7.7 min.", "r²SCAN relaxation (11 atoms, 200 k-points, spin-polarised, 5 steps): 24 s on 16 vCPUs (Intel Xeon).", "r²SCAN single point with band energies (22 atoms, 196 k-points, bands at 138 k-points, spin-polarised): 91 s on 16 vCPUs (Intel Xeon).", "Together these used 2.7 vCPU-hours."]}}